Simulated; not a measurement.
{"formula": "C3H12B5NO10", "space_group": "P-1", "property": "refractive index and optical absorption", "method": {"name": "r²SCAN+rVV10 by independent particles, moved to HSE06's gap, without excitons, local fields, phonons or spin–orbit coupling", "program": "dft", "known_error": "In our tests on three crystals of molecules or rare-gas atoms the refractive index was 6 to 9% too high, partly because their relaxed cells are denser than the measured ones."}, "notes": ["The onsets rest on HSE06's gap, which is too narrow in such crystals, and leave out excitons, which lower a real edge and so take back much of that error, or reverse it. In our two tests, that gap lay 0.3 and 0.4 eV above the measured edge of absorption.", "The remaining notes are on the crystal's structure and ground state.", "In a crystal of molecules, the gap in r²SCAN+rVV10 was typically 35 to 45% narrower than by G₀W₀ in our tests."], "values": {"refractive_index_at_long_wavelengths": 1.53, "electronic_permittivity": 2.35, "refractive_index_at_589_nm": 1.54, "refractive_index_at_589_nm_by_polarisation": {"at 45° from a": 1.52, "at 26° from c": 1.54, "at 29° from b": 1.56}, "birefringence_at_long_wavelengths": 0.037, "birefringence_at_589_nm": 0.038, "abbe_number": 83, "onset_of_direct_absorption_at_1_per_μm_eV": 8.52, "onset_above_band_gap_eV": 0.52, "onset_of_direct_absorption_at_10_per_μm_eV": 9.19, "direct_absorption_at_589_nm_per_μm": 0, "efficiency_of_an_ideal_solar_cell_0.5_μm_thick_by_direct_absorption_percent": 0.0}, "structure": {"cell": {"a": 7.82, "b": 8.81, "c": 8.565, "alpha": 68.83, "beta": 88.58, "gamma": 75.36}, "sites": [["C", "2i", 0.1534, 0.1307, 0.303], ["C", "2i", 0.2313, 0.0234, 0.4771], ["C", "2i", 0.334, 0.0129, 0.3291], ["H", "2i", 0.032, 0.3826, 0.2732], ["H", "2i", 0.0446, 0.1055, 0.2493], ["H", "2i", 0.1342, 0.5815, 0.4947], ["H", "2i", 0.1541, 0.3611, 0.1172], ["H", "2i", 0.1755, 0.9201, 0.5461], ["H", "2i", 0.2501, 0.3298, 0.3031], ["H", "2i", 0.2473, 0.7414, 0.032], ["H", "2i", 0.2751, 0.0861, 0.5503], ["H", "2i", 0.3466, 0.9022, 0.2984], ["H", "2i", 0.4125, 0.3944, 0.5065], ["H", "2i", 0.4449, 0.876, 0.0445], ["H", "2i", 0.4449, 0.0693, 0.3041], ["B", "2i", 0.0285, 0.2742, 0.6961], ["B", "2i", 0.2519, 0.0698, 0.8999], ["B", "2i", 0.2701, 0.3667, 0.7904], ["B", "2i", 0.2787, 0.5739, 0.9257], ["B", "2i", 0.4603, 0.5679, 0.6994], ["O", "2i", 0.1124, 0.6953, 0.4108], ["O", "2i", 0.0884, 0.1142, 0.8161], ["O", "2i", 0.1157, 0.3957, 0.6788], ["O", "2i", 0.2085, 0.6403, 0.0403], ["O", "2i", 0.2138, 0.4493, 0.9108], ["O", "2i", 0.3212, 0.9054, 0.9982], ["O", "2i", 0.3459, 0.1859, 0.8807], ["O", "2i", 0.4014, 0.4402, 0.6849], ["O", "2i", 0.4065, 0.6316, 0.8233], ["O", "2i", 0.4269, 0.3595, 0.4087], ["N", "2i", 0.1455, 0.3112, 0.2462]], "relaxed_in": "r²SCAN+rVV10", "starting_structure": "a measured one from the Crystallography Open Database"}, "ground_state": {"method": "r²SCAN+rVV10", "program": "dft", "energy_above_hull_meV_per_atom": 64, "magnetic_order": "none"}, "notes_on_the_results": {"notes": ["Every transition is moved up by 1.24 eV, which makes the least direct gap 8.05 eV, as in HSE06. The band gap in HSE06 is 8.00 eV, and without phonons nothing is absorbed between the two.", "The transition across r²SCAN+rVV10's least direct gap, at Γ, is weak: its Kane energy 2|p|²/m is 0.04 eV, as a mean over polarisations. The first transition at that point whose mean Kane energy is 1 eV or more lies 1.43 eV higher.", "Direct absorption that is under 1 per μm, but can still matter in a thick piece, begins at the least direct gap of 8.05 eV.", "Some polarisation reaches 1 per μm at 8.40 eV, and at 8.76 eV all of them do, a spread of 0.36 eV. The first polarisation lies at 46° from a and the last at 17° from b, 74° apart.", "Up to 15 eV, the mean ε₂, smoothed by 0.1 eV, has peaks of 2.4 at 10.4 eV and 2.4 at 11.4 eV.", "The remaining notes are on the crystal's structure and ground state.", "Its volume ends 5% smaller than in the measured structure from which it began. The calculation leaves out thermal and zero-point expansion."]}, "run_times": {"this_property": ["HSE06 single point with band energies (62 atoms, 12 k-points, bands at 7 k-points): 27 s on 16 vCPUs (Intel Xeon).", "r²SCAN+rVV10 single point with independent-particle optics (62 atoms, 36 k-points, 257 bands, k·p interpolation between the k-points): 60 s on 16 vCPUs (Intel Xeon).", "r²SCAN+rVV10 single point with independent-particle optics (62 atoms, 36 k-points, 1 k-point for the optics, 109 empty bands): 40 s on 16 vCPUs (Intel Xeon).", "Together these used 34 vCPU-minutes."]}}